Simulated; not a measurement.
{"formula": "LiGdSeS", "space_group": "R3m", "property": "refractive index and optical absorption", "method": {"name": "r²SCAN by independent particles, moved to HSE06's gap, without excitons, local fields, phonons or spin–orbit coupling", "program": "dft", "known_error": "We have no test on magnets, and in our tests on 54 other crystals with direct gaps over 1.2 eV, it missed the refractive index measured below the gap by 3% on average."}, "notes": ["In a magnet one shift for all transitions is crude, and those within an ion's own shell, which colour many such crystals, are missing. r²SCAN misplaces the f levels of Gd, so the transitions from or to them are unreliable.", "The onsets share the error of HSE06's gap. In our tests on 150 semiconductors to which it gave 1 to 4 eV, HSE06 missed the measured gap by 0.3 eV on average, and was up to about 1 eV too narrow in ionic ones.", "The remaining notes are on the crystal's structure and ground state.", "The gap in r²SCAN is typically 20 to 30% too narrow, by our tests.", "r²SCAN can choose the wrong magnetic order, or give one to a crystal that really has none."], "caution": "Some of these results are doubtful; see the notes after them.", "structure": {"cell": {"a": 4.033, "c": 19.005}, "sites": [["Li", "3a", 0, 0, 0], ["Gd", "3a", 0, 0, 0.4962], ["Se", "3a", 0, 0, 0.2525], ["S", "3a", 0, 0, 0.7513]], "relaxed_in": "r²SCAN", "starting_structure": "a calculated one from the Open Quantum Materials Database"}, "values": {"refractive_index_at_long_wavelengths": 2.44, "electronic_permittivity": 5.94, "refractive_index_at_589_nm": 2.61, "refractive_index_at_589_nm_by_polarisation": {"across c": 2.65, "along c": 2.51}, "birefringence_at_long_wavelengths": 0.109, "birefringence_at_589_nm": 0.143, "abbe_number": null, "onset_of_direct_absorption_at_1_per_μm_eV": 3.25, "onset_above_band_gap_eV": 0.63, "onset_of_direct_absorption_at_10_per_μm_eV": 3.53, "direct_absorption_at_589_nm_per_μm": 0, "efficiency_of_an_ideal_solar_cell_0.5_μm_thick_by_direct_absorption_percent": 2.7}, "ground_state": {"method": "r²SCAN", "program": "dft", "energy_above_hull_meV_per_atom": 4, "magnetic_order": "antiferromagnetic"}, "notes_on_the_results": {"notes": ["Every transition is moved up by 0.42 eV, which makes the least direct gap 2.64 eV, as in HSE06. The band gap in HSE06 is 2.62 eV, and without phonons nothing is absorbed between the two.", "The transition across r²SCAN's least direct gap is forbidden or nearly so: its Kane energy 2|p|²/m is under 0.01 eV. The first transition at that point whose mean Kane energy is 1 eV or more lies 0.93 eV higher.", "Direct absorption that is under 1 per μm, but can still matter in a thick piece, begins at the least direct gap of 2.64 eV.", "Some polarisation reaches 1 per μm at 3.15 eV, and at 3.33 eV all of them do, a spread of 0.17 eV. By axis, it is first reached at 3.26 eV across c and 3.19 eV along c.", "Up to 10 eV, the mean ε₂, smoothed by 0.1 eV, has peaks of 8.0 at 3.8 eV, 8.5 at 4.2 eV and 9.2 at 6.7 eV.", "The mean index rises by 0.1526 from 656 to 486 nm, for an Abbe number of 10.5, which doesn't count, since the crystal absorbs at or near those wavelengths.", "Sunlight (AM1.5G) offers 4.8 mA/cm² above the band gap of 2.62 eV, of which a film 500 nm thick on a mirror, with no reflection at its front, absorbs 1.3. With only the radiative loss of a perfect absorber with that gap, a film's efficiency would be 2.7%.", "The order of its spins splits polarisations that the given structure makes alike, so the spread of the onsets is unsure, and the birefringence may owe something to that order."]}, "run_times": {"this_property": ["HSE06 single point with band energies (16 atoms, 3×3×3 k-mesh, bands at 5 k-points, spin-polarised): 2.8 min on 16 vCPUs (Intel Xeon).", "PBEsol+U single point (16 atoms, 9 k-points, spin-polarised): 17 s on 4 vCPUs (Intel Xeon).", "HSE06 single point (16 atoms, 3×3×3 k-mesh, spin-polarised): 53 s on 16 vCPUs (Intel Xeon).", "r²SCAN single point with independent-particle optics (16 atoms, 128 k-points, 64-point k-mesh for the optics, 201 bands, k·p interpolation between the k-points, spin-polarised): 2.5 min on 16 vCPUs (Intel Xeon).", "r²SCAN single point with independent-particle optics (16 atoms, 128 k-points, 1 k-point for the optics, 75 empty bands, spin-polarised): 1.9 min on 16 vCPUs (Intel Xeon).", "Together these used 2.2 vCPU-hours."]}}